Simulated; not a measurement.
{"formula": "C10H8N4O14SYb2", "space_group": "C2/c", "property": "Bader charges", "method": {"name": "r²SCAN+rVV10, with Bader's analysis of the density", "program": "our DFT code", "known_error": "In our tests on over 100 crystals, our DFT code's and VASP's mean charges of an element differed by 0.01 e in the median, and by about 0.3 e at most, in perchlorates, where our DFT code's match a calculation with all the electrons."}, "notes": ["Sites are numbered by element in the order of the structure's list, and are given only where an element's atoms differ by 0.05 e or more.", "A Bader charge is not an oxidation state: in a salt it's usually smaller, and in an alloy it also counts how the atoms share the space.", "Our own script averages the atoms' charges, and gives any maximum of the density on a bond between two like atoms of a non-metal or metalloid to those atoms.", "The values leave out spin–orbit coupling.", "The remaining notes are on the crystal's structure and ground state.", "r²SCAN binds trivalent Yb too weakly, by about 0.6 eV for each Yb atom beyond its usual error, and divalent YbCl₂ by 0.4, in our tests against measurement. It also puts Yb's filled 4f levels too high, which narrows the gap of a compound of divalent Yb or closes it.", "Beside the open 4f shell of trivalent Ce, Eu or Yb, the gap in r²SCAN+rVV10 usually opens at the 4f levels, and was 4 to 8 times too narrow in our tests on five oxides.", "r²SCAN+rVV10 can choose the wrong magnetic order, or give one to a crystal that really has none."], "caution": "The crystal's structure or ground state is in some doubt; see the notes after the results.", "structure": {"cell": {"a": 20.69, "b": 6.544, "c": 12.846, "beta": 107.26}, "sites": [["Yb", "8f", 0.1475, 0.0786, 0.2892], ["C", "8f", 0.0834, 0.4811, 0.0926], ["C", "8f", 0.1254, 0.3865, 0.9611], ["C", "8f", 0.1316, 0.2306, 0.0364], ["C", "8f", 0.1541, 0.4118, 0.8694], ["C", "8f", 0.1629, 0.027, 0.0469], ["O", "8f", 0.0428, 0.0923, 0.7006], ["O", "8f", 0.0484, 0.162, 0.3322], ["O", "8f", 0.1637, 0.4104, 0.3398], ["O", "8f", 0.17, 0.2552, 0.8262], ["O", "8f", 0.1711, 0.0587, 0.6389], ["O", "8f", 0.1795, 0.0574, 0.4717], ["O", "8f", 0.2383, 0.404, 0.6776], ["N", "8f", 0.0944, 0.458, 0.4992], ["N", "8f", 0.1062, 0.2932, 0.1184], ["H", "8f", 0.0598, 0.4218, 0.6388], ["H", "8f", 0.08, 0.3236, 0.459], ["H", "8f", 0.2204, 0.4492, 0.7355], ["H", "8f", 0.2134, 0.275, 0.6522], ["S", "4e", 0, 0.0315, 0.25]], "relaxed_in": "r²SCAN+rVV10", "starting_structure": "a measured one from the Crystallography Open Database"}, "values": {"mean_charges_e": {"Yb": 2.28, "C": 1.11, "O": -1.32, "N": -1.32, "H": 0.49, "S": 4.06}, "charges_of_unlike_sites_e": {"C1": 1.1, "C2": 0.44, "C3": 0.46, "C4": 1.8, "C5": 1.75, "O1": -1.41, "O2": -1.42, "O3": -1.29, "O4": -1.28, "O5": -1.27, "O6": -1.27, "O7": -1.26, "H1": 0.17, "H2": 0.53, "H3": 0.62, "H4": 0.65}, "mean_basin_volumes_Å3": {"Yb": 11.7, "C": 7.5, "O": 15.6, "N": 13.8, "H": 2.9, "S": 3.5}}, "ground_state": {"method": "r²SCAN+rVV10", "program": "our DFT code", "energy_above_hull_meV_per_atom": 93, "magnetic_order": "ferromagnetic", "kind_of_order_is_decided_in_this_method": false}, "notes_on_the_results": {"notes": ["The basins leave out 4% of the cell, where the density is under 0.001 electrons per bohr³.", "The remaining notes are on the crystal's structure and ground state.", "The magnetic order is undecided, since the lowest states are too close to rank with confidence."]}, "run_times": {"this_property": ["Our DFT code, r²SCAN+rVV10 single point with Bader charges (78 atoms, 60 k-points, spin-polarised): 6.8 min on 16 vCPUs (AMD EPYC)."]}}